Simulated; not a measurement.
{"step": "RuO(Me-amd)* → RuO* + Me-amd*", "abbreviations": {"Me-amd": "N,N'-dimethylacetamidinate, C4H9N2"}, "face": "Ru(0001)", "about": "Part of a network of reactions for the thermal atomic layer deposition of Ru on itself. The slab was cut from the crystal at rev-vdW-DF2's lattice (a = 2.711, c = 4.276 Å), and is 6.4 Å thick, with its lowest 50% of atoms held. In rev-vdW-DF2's tests of this slab with Cl, CO and an adatom, a finer k-mesh than the energies' moved an energy of adsorption by up to 0.01 eV (0.5%), a wider cell (where the site was the same) by 0.01 eV (0.6%), and more held layers by 0.07 eV (3.3%), where the percentages are of those energies' mean size.", "method": "Plane-wave PAW DFT in our DFT code. rev-vdW-DF2 made the structures and vibrations, from starts that learned potentials proposed, and r²SCAN+rVV10, optB88-vdW and RPBE are single points on those structures. optB88-vdW is close kin to rev-vdW-DF2, so their agreement shows little, and RPBE has no dispersion, so it binds large fragments too weakly. A star marks what is adsorbed. Each fragment is alone in its cell on a clean face, where a film that grows is crowded and rough. Energies are electronic, with no zero-point energy unless they say so. The slab is Ru64, with its lowest 32 atoms held, in a cell of 1.02 nm² by 25 Å, with a dipole correction. Its k-mesh is 2×2 shifted for structures and 3×3 shifted for energies, which are extrapolated from a Gaussian smearing of 0.2 eV. Each energy had a search for lower electronic states. rev-vdW-DF2's also tested for a magnet, and the other methods have spin only where it found one. Wavenumbers are with the slab held still, so by the reduced mass the stretch of a bond to one of its atoms is too low, by up to about half where that atom is much the lighter. Reactants and products are each at their lowest found, and apart, from runs that aren't among those timed here. Atoms count as bonded within 1.22 times the sum of their covalent radii plus 0.1 Å, and hollows of different stacking aren't told apart.", "search": "The learned potential PET-MAD began 32 scans, and refined the lowest, which it also tried at 24 other places. Another learned potential climbed from 32 copies of the lowest tops. DFT tried 4 of the lowest paths, and a lower one may exist. Moves between sites and conformers are taken to be faster than the step. One calculator jumped between all these structures, which is the likely cause of any warning on its trajectory's energy.", "known_errors": ["Against 15 barriers of small molecules on Ru, Rh, Ir and NiAl, derived from measurements (three are those of functionals that match molecular beams, one of them RPBE), the mean absolute error was 0.41 eV (46% of the mean size) in rev-vdW-DF2, 0.50 (55%) in r²SCAN+rVV10, 0.35 (39%) in optB88-vdW and 0.16 (18%) in RPBE. On average rev-vdW-DF2 put the 7 from the gas 0.56 eV (77%) too low, the 5 splittings on the surface 0.29 eV (31%) too low and the 3 recombinations 0.28 eV (22%) too high. In rev-vdW-DF2, 29 differences between them of over 0.2 eV (0.87 on average) were 58% off, and 86% had the right sign. So rev-vdW-DF2 missed our pass mark (0.2 eV and 25%, with differences under 50% off and 85% right in sign). RPBE met it. Trends between faces are barely tested. No measured case had a halogen, a precursor or a large ligand, or was on Mo or a silicide.", "In all 26 whole reactions that were checked against tabulated enthalpies (of metal halides, carbonyls and RuO₄), all four methods put the way from the gaseous precursor to the film too far uphill, by a mean 1.6 to 1.9 eV a molecule (47% to 57% of the mean size). Their spread doesn't show this error, and how it's shared among the steps is unknown.", "A random 162 steps were searched again on PET-MAD alone, about three times as hard and from another seed. In rev-vdW-DF2 its top was over 0.1 eV lower (about 14% of a typical barrier) in 24, and that much higher in 11. Only 10 of the lower ones were converged saddles that lead to the products, and those were at most 0.5 eV lower.", "As a test of the program alone, VASP made r²SCAN+rVV10 single points on the same structures for 1099 steps of smaller fragments without spin. Its barriers differed from our DFT code's by a mean 0.004 eV (0.6% of their mean size), and by at most 0.03."], "outcome": "The top is a saddle that was converged on DFT's forces, with a negative curvature along its mode. DFT relaxations from its two sides gave the structures before and after it. Those could stop at 0.05 eV/Å, so either may be a shelf and no true minimum.", "top_above_the_reactants_eV": {"rev-vdW-DF2": 0.52, "r²SCAN+rVV10": 0.61, "optB88-vdW": 0.42, "RPBE": 0.07, "range": "0.54 eV, 133% of their mean size (0.19 eV without RPBE)"}, "reaction_energy_eV": {"rev-vdW-DF2": 0.13, "r²SCAN+rVV10": 0.19, "optB88-vdW": 0.08, "RPBE": -0.38, "range": "0.57 eV, 292% of their mean size (0.11 eV without RPBE)", "signs": "differ, but only by RPBE's"}, "rates": {"about": "By transition-state theory, at kT/h over the highest in free energy of the top and the two sides, with no tunnelling, diffusion or count of equivalent paths. Where two fragments meet, a constant is per site, and is to be multiplied by both coverages. The adsorbate's atoms vibrate harmonically on a rigid slab, with imaginary modes and those under 50 cm⁻¹ raised to that, which understates the entropy of what is loosely bound.", "°C": [200, 300, 400], "forward": {"rev-vdW-DF2_zero_point_change_to_the_top_eV": 0.0, "rev-vdW-DF2_prefactor_over_the_top_at_300_°C_per_s": "7.9e+13", "log10_rate_constant_per_s": {"rev-vdW-DF2": [8.4, 9.4, 10.1], "r²SCAN+rVV10": [7.3, 8.5, 9.4], "optB88-vdW": [9.4, 10.3, 10.8], "RPBE": [13.0, 13.1, 13.1], "range": [5.7, 4.6, 3.7], "range_without_RPBE": [2.1, 1.8, 1.4]}}, "backward": {"rev-vdW-DF2_zero_point_change_to_the_top_eV": 0.01, "rev-vdW-DF2_prefactor_over_the_top_at_300_°C_per_s": "1.3e+12", "log10_rate_constant_per_s": {"rev-vdW-DF2": [7.9, 8.6, 9.1], "r²SCAN+rVV10": [7.5, 8.3, 8.9], "optB88-vdW": [8.5, 9.1, 9.6], "RPBE": [7.1, 7.9, 8.4], "range": [1.4, 1.2, 1.2], "range_without_RPBE": [1.0, 0.8, 0.7]}}}, "in_rev-vdW-DF2": {"apart": {"RuO(Me-amd)*": "Ru to 3 Ru; N to 1 Ru; C to 1 Ru; N to 2 Ru; O to 1 Ru", "RuO*": "Ru to 3 Ru", "Me-amd*": "N to 2 Ru; N to 1 Ru"}, "along_the_path": {"before": {"eV_against_the_top_on_the_structures_mesh": -0.13, "parting_Ru1–N6_Å": 2.09, "bonded": "Ru to 4 Ru; N to 1 Ru (×2)"}, "top": {"eV_against_the_top_on_the_structures_mesh": 0.0, "parting_Ru1–N6_Å": 2.39, "bonded": "Ru to 3 Ru; N to 1 Ru (×2)"}, "after": {"eV_against_the_top_on_the_structures_mesh": -0.39, "parting_Ru1–N6_Å": 3.4, "bonded": "Ru to 3 Ru; N to 1 Ru (×2)"}}, "at_the_top": {"bonds_to_the_slab_Å": {"Ru1–Ru(s)": [2.39, 2.44, 2.64], "N6–Ru(s)": [2.14], "N12–Ru(s)": [2.1]}, "own_bonds_Å": {"Ru1–N6": 2.39, "C2–N6": 1.48, "N6–C7": 1.39, "C7–C8": 1.51, "C7–N12": 1.32, "N12–C13": 1.47, "Ru1–O17": 1.71}, "bader_charge_e": -0.34, "bader_charges_e": {"Ru1": 0.67, "C2": 0.3, "N6": -1.02, "C7": 0.97, "C8": 0.01, "N12": -1.09, "C13": 0.31, "O17": -0.71}, "work_function_eV": {"clean": 5.3, "with_it": 4.46}, "d_band_centre_of_the_bonded_atoms_when_clean_eV": -1.46, "largest_move_of_a_slab_atom_Å": 0.14, "wavenumbers_cm-1": "123i 57 72 79 91 113 126 149 176 193 202 215 241 257 265 327 371 445 515 554 604 797 859 938 1000 1007 1066 1075 1085 1096 1113 1274 1351 1364 1382 1399 1401 1417 1422 1435 1461 1496 2886 2887 2947 2948 2954 2992 2994 3011 3085", "structure_Å": "Ru1 0.00 0.00 1.85; C2 2.90 0.39 2.94; H3 2.43 0.03 3.87; H4 3.84 0.91 3.17; H5 3.13 -0.50 2.34; N6 2.00 1.27 2.16; C7 1.58 2.41 2.83; C8 1.53 2.35 4.34; H9 2.55 2.41 4.76; H10 0.94 3.16 4.76; H11 1.09 1.40 4.65; N12 1.21 3.48 2.16; C13 0.75 4.65 2.93; H14 0.64 5.51 2.25; H15 -0.24 4.46 3.39; H16 1.48 4.94 3.70; O17 -0.45 -0.22 3.49; Ru(s) -1.66 -1.02 0.06; Ru(s) 1.18 -1.09 0.02; Ru(s) -0.34 1.47 0.00; Ru(s) 2.42 1.35 0.06; Ru(s) 1.09 3.67 0.07"}}, "run_times": ["a search for a fragment's poses with the learned potential PET-MAD (81 atoms): 244 s on 16 vCPUs (AMD EPYC).", "a search for a step's saddles with the learned potential PET-MAD (81 atoms): 1,825 s on 16 vCPUs (AMD EPYC).", "rev-vdW-DF2 search for a saddle and its ends in our DFT code, with the learned potential PET-MAD choosing the steps, 2 runs (81 atoms): 391 to 896 s each on 16 vCPUs (AMD EPYC).", "rev-vdW-DF2 relaxation of a slab in our DFT code (64 atoms): 29 s on 16 vCPUs (AMD EPYC).", "rev-vdW-DF2 single point on a slab in our DFT code, with a search for lower electronic states, 3 runs (64 to 81 atoms): 18 to 319 s each on 16 vCPUs (AMD EPYC).", "r²SCAN+rVV10 single point on a slab in our DFT code, with a search for lower electronic states, 2 runs (64 to 81 atoms): 115 to 129 s each on 16 vCPUs (AMD EPYC).", "optB88-vdW single point on a slab in our DFT code, with a search for lower electronic states, 2 runs (64 to 81 atoms): 35 to 52 s each on 16 vCPUs (AMD EPYC).", "RPBE single point on a slab in our DFT code, with a search for lower electronic states, 2 runs (64 to 81 atoms): 31 to 47 s each on 16 vCPUs (AMD EPYC).", "searches for saddles and their ends with a learned potential, and not DFT (81 atoms): 19 s on one shared H100.", "rev-vdW-DF2 force constants of an adsorbate by finite differences in our DFT code, 3 runs (81 atoms): 351 to 528 s each on 16 vCPUs (AMD EPYC)."]}